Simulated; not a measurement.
{"formula": "Nb4AuGaC2", "space_group": "P-6m2", "property": "Mössbauer parameters", "of": {"nucleus": "197Au"}, "method": {"name": "r²SCAN", "program": "dft", "known_error": "Those of linear gold(I) were 11 to 38% too small, and those of square-planar gold(III) up to 1.9 mm/s off, most of all where the measured one is near zero."}, "notes": ["Spin–orbit coupling is left out, which can move the gradients at and beside Au. In our tests it moved some heavy elements' by next to nothing, and Bi's in Bi₂Se₃ by over half.", "The line was fitted to shifts from −1.47 to +2.45 mm/s, so one outside that range may be further off."], "structure": {"cell": {"a": 3.16, "c": 13.617}, "sites": [["Nb", "2g", 0, 0, 0.341], ["Nb", "2h", "1/3", "2/3", 0.1651], ["Au", "1a", 0, 0, 0], ["Ga", "1d", "1/3", "2/3", 0.5], ["C", "2i", "2/3", "1/3", 0.2515]], "relaxed_in": "r²SCAN", "starting_structure": "a calculated one from the Open Quantum Materials Database"}, "values": {"sites": {"Au": {"isomer_shift_mm_per_s": null, "quadrupole_splitting_mm_per_s": -3.6, "Vzz_1e21_V_per_m2": -33.9, "asymmetry": 0, "Vzz_axis": "along c"}}}, "ground_state": {"method": "r²SCAN", "program": "dft", "energy_above_hull_meV_per_atom": 0, "magnetic_order": "none"}, "notes_on_the_results": {"notes": ["The parameters are for atoms at rest. Velocities are for the γ ray of 77.3 keV. The splitting has the sign of eQVzz, for the ground level's tabulated quadrupole moment Q of +547 mb (Stone, IAEA, INDC(NDS)-0833, 2021).", "At Au the isomer shift comes out as +4.56 mm/s.", "By Löwdin's projections in the DFT code, Au's d orbitals hold 9.55 electrons, and dxy + dx²−y² − (dxz + dyz)/2 − dz² is +0.09, with z along the axis of Vzz. These counts move charge from anions to cations, so they compare only between sites with like neighbours, and to about 0.03 electron. A positive imbalance makes Vzz more positive, but uneven p orbitals, which aren't counted, often outweigh it.", "The isomer shift is against a source in Pt, from the density at the nucleus by a straight line that is fitted to the measured shifts of 12 sites. It misses those by nearly a fifth of their range, so the shift isn't given as a value."]}, "run_times": {"this_property": ["r²SCAN single point with electric field gradients (8 atoms, 4,056 k-points): 2.2 min on 4 vCPUs (Intel Xeon).", "r²SCAN single point with electric field gradients on a coarser k-mesh as a check (8 atoms, 2,000 k-points): 68 s on 4 vCPUs (Intel Xeon).", "r²SCAN single point (8 atoms, 1,024 k-points): 26 s on 4 vCPUs (AMD EPYC).", "Together these used 15 vCPU-minutes."]}}